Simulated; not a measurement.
{"formula": "Sr2Pd3Sb3", "space_group": "Immm", "property": "relaxed structure and formation energy", "method": {"name": "r²SCAN+rVV10", "program": "dft"}, "notes": ["A learned potential took the relaxation's first steps, and DFT finished it. No distortion of lower symmetry was looked for, except any that an order of spins or orbitals brings, so the crystal may be unstable against one.", "The values with spin–orbit coupling rest on a further run, with no atom moved. All the others leave it out.", "The hull is built from a list of measured and predicted phases of these elements, in the same method. Most of those were relaxed by a learned potential and then loosely by DFT, which in a few left the potential's cell as it was.", "In our tests the cohesive energies of 22 transition metals missed by 0.4 eV per atom on average, and a compound carries its elements' errors in proportion.", "The states at the Fermi level are averaged over about 0.1 eV.", "A label such as Sr1 counts that element's sites, in the structure's order.", "The formation energy is relative to fcc Sr (ferromagnetic in r²SCAN+rVV10, unlike the real metal; the moments lower that metal by about 8 meV per Sr atom), fcc Pd (ferromagnetic in r²SCAN+rVV10, unlike the real metal; the moments lower that metal by about 10 meV per Pd atom) and rhombohedral Sb.", "Our list of phases has no other structure of this formula, so none was compared."], "values": {"formation_energy_eV_per_atom": -0.886, "energy_above_hull_meV_per_atom": 7, "cohesive_energy_eV_per_atom": 4.09, "band_gap_eV": 0.0, "states_at_fermi_level_per_eV_per_atom": 0.28, "unenhanced_sommerfeld_coefficient_mJ_per_K2_per_mol_of_atoms": 0.66, "density_g_per_cm3": 7.25, "volume_Å3_per_atom": 24.6, "magnetic_order": "none", "formation_energy_with_spin_orbit_eV_per_atom": -0.881, "band_gap_with_spin_orbit_eV": 0.0, "states_at_fermi_level_with_spin_orbit_per_eV_per_atom": 0.28, "dimensions_of_bonding": 3, "is_polar": false, "nearest_neighbours_Å": {"Pd–Sb": 2.57, "Sr–Sb": 3.41, "Sr–Pd": 3.42}, "neighbours": {"Sr1": "6 Pd (2 at 3.42, 2 at 3.53 and 2 at 3.66 Å) and 8 Sb (4 at 3.52 and 4 at 3.53 Å) [1 more Sb at 4.14 Å]", "Sr2": "6 Sb (4 at 3.41 and 2 at 3.45 Å) and 8 Pd (2 at 3.46, 2 at 3.50 and 4 at 3.55 Å)", "Pd1": "4 Sb at 2.72 Å, 4 Pd at 3.22 Å and 4 Sr at 3.50 Å", "Pd2": "4 Sb at 2.76 Å, 4 Pd at 3.22 Å and 4 Sr at 3.46 Å", "Pd3": "3 Sb (2 at 2.57 and 1 at 2.60 Å) and 6 Sr (2 at 3.42 and 4 at 3.55 Å)", "Pd4": "4 Sb (2 at 2.65 and 2 at 2.66 Å), 4 Pd at 3.22 Å and 4 Sr (2 at 3.53 and 2 at 3.66 Å)", "Sb1": "4 Pd (2 at 2.65 and 2 at 2.66 Å), 1 Sb at 2.87 Å and 4 Sr at 3.52 Å [1 more Sr at 4.14 Å]", "Sb2": "2 Pd at 2.57 Å (128° apart), 1 Sb at 2.87 Å and 6 Sr (2 at 3.45 and 4 at 3.53 Å)", "Sb3": "5 Pd (1 at 2.60, 2 at 2.72 and 2 at 2.76 Å), 1 Sb at 3.05 Å and 4 Sr at 3.41 Å"}, "lowest_mixture_of_other_formulas": [{"formula": "Sr3Pd4Sb4", "space_group": "Immm", "share_of_atoms": 0.688, "formation_energy_eV_per_atom": -0.922, "structure_is_from": "Alexandria"}, {"formula": "SrPd2Sb2", "space_group": "P4/nmm", "share_of_atoms": 0.312, "formation_energy_eV_per_atom": -0.828, "structure_is_from": "the Materials Project"}], "energy_above_that_mixture_meV_per_atom": 7}, "structure": {"cell": {"a": 4.497, "b": 4.615, "c": 37.927}, "sites": [["Sr", "4i", 0, 0, 0.1767], ["Sr", "4j", 0.5, 0, 0.4305], ["Pd", "2a", 0, 0, 0], ["Pd", "2c", 0.5, 0.5, 0], ["Pd", "4j", 0.5, 0, 0.1088], ["Pd", "4j", 0.5, 0, 0.2484], ["Sb", "4i", 0, 0, 0.2857], ["Sb", "4i", 0, 0, 0.3614], ["Sb", "4j", 0.5, 0, 0.0402]], "relaxed_in": "r²SCAN+rVV10", "before_relaxation": {"source": "a calculated one, made by putting other elements into a structure from the Materials Project or the Crystallography Open Database and relaxing it with the learned potential PET-OMat", "space_group": "Immm", "cell": {"a": 4.565, "b": 4.628, "c": 38.52}, "sites": [["Sr", "4i", 0, 0, 0.177], ["Sr", "4j", 0.5, 0, 0.43], ["Pd", "2a", 0, 0, 0], ["Pd", "2c", 0.5, 0.5, 0], ["Pd", "4j", 0.5, 0, 0.1081], ["Pd", "4j", 0.5, 0, 0.2491], ["Sb", "4i", 0, 0, 0.2857], ["Sb", "4i", 0, 0, 0.361], ["Sb", "4j", 0.5, 0, 0.0401]]}}, "notes_on_the_results": {"notes": ["The relaxed crystal is itself among the listed phases, one built by analogy with a form of Sr₂Pd₃P₃.", "No lower state came from starting with parallel spins.", "Its electrons could fill whole bands, but these overlap the next by at least 1.97 eV."], "on_the_method": {"known_error": "On compounds with a large volume per atom in our tests, it missed measured formation enthalpies by 0.06 eV per atom and volumes by 1.7% on average. Its competing phases and elements may have used any of our builds. Put on one zero, their energies agreed within 0.13 meV per atom in nine of ten, but about one magnetic run in fifty ended in another state."}}, "run_times": {"relaxation_and_ground_state": ["The learned potential PET-MAD, first guess at the structure, which DFT may not use (16 atoms): 12 s on 4 vCPUs (AMD EPYC).", "r²SCAN+rVV10 single point, 2 runs (16 atoms): 13 s (81 k-points, light settings) and 19 s (25 k-points, spin-polarised) on 4 vCPUs (Intel Xeon 6975P-C).", "r²SCAN+rVV10 single point, 2 runs (16 atoms): 16 s (81 k-points, spin-polarised, light settings) and 17 s (256 k-points) on 16 vCPUs (AMD EPYC).", "r²SCAN+rVV10 relaxation (16 atoms, 128 k-points, 5 steps): 35 s on 16 vCPUs (Intel Xeon).", "r²SCAN+rVV10 single point (16 atoms, 81 k-points, spin-polarised, light settings): 27 s on 4 vCPUs (AMD EPYC 9R45).", "r²SCAN+rVV10 single point with band energies (16 atoms, 144 k-points, bands at 127 k-points): 32 s on 16 vCPUs (Intel Xeon).", "r²SCAN+rVV10 single point with density of states (16 atoms, 49 k-points, 392-point k-mesh for the density of states): 40 s on 4 vCPUs (Intel Xeon 6975P-C).", "r²SCAN+rVV10+SOC single point with density of states (16 atoms, 49 k-points, 392-point k-mesh for the density of states): 62 s on 16 vCPUs (Intel Xeon 6975P-C).", "Together these used 51 vCPU-minutes."]}}